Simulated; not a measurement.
{"formula": "CdP2", "space_group": "Pna2_1", "property": "band gap", "method": {"name": "HSE06, without phonons or spin–orbit coupling, but for the values that name the coupling", "program": "dft", "known_error": "In our tests on 150 semiconductors to which it gave 1 to 4 eV, HSE06 missed the measured gap by 0.3 eV on average, and was up to about 1 eV too narrow in ionic ones."}, "notes": ["HSE06's band edges were sought on its k-mesh, at points where the ground state's bands lie at or near their edges, and where its own levels pointed to a narrower gap. So a place that symmetry doesn't fix is usually taken from those bands, and is only rough.", "Coordinates of k are in the reciprocal axes of the conventional cell."], "values": {"band_gap_eV": 2.11, "gap_type": "indirect", "valence_top_at": "near k = (0, 0, 0.22)", "conduction_bottom_at": "near k = (0.5, 0.1, 0.08)", "least_direct_gap_eV": 2.43, "least_direct_gap_at": "near k = (0, 0.13, 0)", "band_gap_with_spin_orbit_eV": 2.1}, "measured": ["Measured on CdP2 (phase not stated): band gap 2.02 eV.", "Measured on CdP2 (P43212): band gap 2.06 eV (single crystal, 300 K).", "Measured on CdP2 (phase not stated): band gap 1.93 eV (approximate).", "Measured on CdP2 (P43212): band gap 2.02 eV (single crystal, 293 K)."], "structure": {"cell": {"a": 9.932, "b": 5.434, "c": 5.202}, "sites": [["Cd", "4a", 0.1521, 0.101, 0], ["P", "4a", 0.0065, 0.7259, 0.1488], ["P", "4a", 0.1201, 0.441, 0.3456]], "relaxed_in": "r²SCAN", "starting_structure": "a measured one from the Crystallography Open Database"}, "ground_state": {"method": "r²SCAN", "program": "dft", "energy_above_hull_meV_per_atom": 0, "band_gap_eV": 1.63, "magnetic_order": "none"}, "notes_on_the_results": {"notes": ["The gap with spin–orbit coupling is HSE06's, less the 0.01 eV that the coupling takes from the gap in r²SCAN on this structure."]}, "run_times": {"this_property": ["HSE06 single point with band energies (12 atoms, 54 k-points, bands at 8 k-points): 2.4 min on 16 vCPUs (Intel Xeon).", "r²SCAN+SOC single point with band energies (12 atoms, 36 k-points, with a search for the band edges): 8.9 min on 16 vCPUs (Intel Xeon).", "Together these used 3.0 vCPU-hours.", "Of these, the runs added for a study of the band edges with spin–orbit coupling used 2.4 vCPU-hours."]}}